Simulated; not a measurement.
{"formula": "Hg3(BO3)2", "space_group": "R-3c", "property": "electronic permittivity and Born charges", "method": {"name": "HSE06 perturbation theory, with the ions held, on the structure from r²SCAN+rVV10", "program": "dft", "known_error": "In our tests of HSE06 on 19 crystals without moments, the electronic permittivity was typically 2% from the measured one, and at worst 35% too low."}, "notes": ["The indices and the reflectance, at normal incidence, hold well below the gap and above the vibrations, and the polarisability is by Clausius and Mossotti's relation. A single permittivity is a mean over directions, and the single index and the reflectance follow from the mean electronic permittivity. The principal indices are listed lowest first, and the birefringence is their spread.", "Tensors have x along a and y in the plane of a and b, and a Born tensor is that of the atom at its site's listed position, with a row for each direction of the field.", "The structure's stability wasn't tested in HSE06.", "The values leave out spin–orbit coupling.", "The remaining notes are on the crystal's structure and ground state.", "The gap in r²SCAN+rVV10 is typically 20 to 30% too narrow, by our tests."], "caution": "The crystal's structure or ground state is in some doubt; see the notes after the results.", "structure": {"cell": {"a": 8.983, "c": 12.519}, "sites": [["Hg", "18e", 0.358, 0, 0.25], ["B", "12c", 0, 0, 0.1149], ["O", "36f", 0.0768, 0.1761, 0.3855]], "relaxed_in": "r²SCAN+rVV10", "starting_structure": "a measured one from the Crystallography Open Database"}, "values": {"electronic_permittivity": 3.73, "refractive_index": 1.93, "principal_refractive_indices": [1.737, 2.023, 2.023], "birefringence": 0.287, "reflectance_below_the_gap": 0.101, "electronic_polarisability_Å3_per_formula_unit": 16.6, "electronic_permittivity_tensor": [[4.09, 0, 0], [0, 4.09, 0], [0, 0, 3.02]], "born_charges_e": [{"site": "Hg", "mean": 2.15, "tensor": [[1.93, 0, 0], [0, 2.8, -0.31], [0, -0.16, 1.74]]}, {"site": "B", "mean": 2.12, "tensor": [[2.86, -0.92, 0], [0.92, 2.86, 0], [0, 0, 0.64]]}, {"site": "O", "mean": -1.78, "tensor": [[-1.64, -0.46, -0.22], [0.12, -2.63, 0.09], [-0.17, 0.03, -1.08]]}]}, "ground_state": {"method": "r²SCAN+rVV10", "program": "dft", "energy_above_hull_meV_per_atom": 0, "magnetic_order": "none"}, "notes_on_the_results": {"notes": ["The remaining notes are on the crystal's structure and ground state.", "Learned potentials relaxed some other structures of this formula and put them higher, and DFT didn't calculate them, so one may still be lower."]}, "run_times": {"this_property": ["HSE06 single point (22 atoms, 3×3×3 k-mesh): 18 s on 16 vCPUs (AMD EPYC).", "HSE06 DFPT permittivity and Born charges with their ground state (22 atoms, 3×3×3 k-mesh, further k-points of its own for the field's response): 1.9 min on 32 vCPUs (AMD EPYC).", "Together these used 65 vCPU-minutes."]}}